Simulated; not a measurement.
{"formula": "(H5O2)2(SeO4)", "space_group": "P-42_1c", "property": "effective masses", "method": {"name": "r²SCAN+rVV10 without spin–orbit coupling or phonons, as the bare bands' conductivity masses, averaged over each edge's carriers at 300 K", "program": "The DFT code and BoltzTraP2 26.3.1"}, "notes": ["A carrier's mass is the harmonic mean over directions.", "The distance to the next band is the least at one k-point, among the states within 0.1 eV of the edge.", "Values are capped at 50 mₑ. A heavier mass is only rough, and the interpolation's noise can make it far too light.", "Coordinates of k are in the reciprocal axes of the conventional cell.", "The remaining notes are on the crystal's structure and ground state.", "In a crystal of molecules, the gap in r²SCAN+rVV10 was typically 35 to 45% narrower than by G₀W₀ in our tests."], "caution": "Some of these results are doubtful; see the notes after them.", "values": {"electron_mass_mₑ": 0.68, "electron_masses_by_direction_mₑ": {"in the ab plane": 0.65, "along c": 0.74}, "electron_density_of_states_mass_mₑ": 0.66, "effective_density_of_conduction_states_at_300_K_per_cm3": 1.4e+19, "conduction_bottom_at": "Γ", "distance_to_the_next_conduction_band_eV": 1.14, "hole_mass_mₑ": 28, "hole_masses_by_direction_mₑ": {"in the ab plane": 21, "along c": "over 50"}, "hole_density_of_states_mass_mₑ": 35, "effective_density_of_valence_states_at_300_K_per_cm3": 5.3e+21, "valence_top_at": "near k = (0.25, 0, 0)", "distance_to_the_next_valence_band_eV": 0.0}, "structure": {"cell": {"a": 7.602, "c": 6.163}, "sites": [["H", "4d", 0, 0.5, 0.0723], ["H", "8e", 0.004, 0.2732, 0.6697], ["H", "8e", 0.1485, 0.683, 0.1012], ["Se", "2a", 0, 0, 0], ["O", "8e", 0.0556, 0.6481, 0.5642], ["O", "8e", 0.103, 0.1475, 0.8512]], "relaxed_in": "r²SCAN+rVV10", "starting_structure": "a calculated one from the Open Quantum Materials Database"}, "ground_state": {"method": "r²SCAN+rVV10", "program": "dft", "energy_above_hull_meV_per_atom": 1, "magnetic_order": "none"}, "notes_on_the_results": {"notes": ["Holes, whose edge lies at a point near k = (0.25, 0, 0): 20.6 mₑ in the ab plane and 110 along c, with a harmonic mean of 28.2. Their density-of-states mass, with all bands and valleys, is 35.5 mₑ. At the edge's own wavevector, the next band lies 0.03 eV lower. Among the states within 0.1 eV of the edge, that vertical distance falls to zero.", "HSE06 puts the valence top at Γ, so the holes' masses may differ from these."], "on_the_method": {"known_error": "We have no test on crystals of molecules or on bands as narrow as its holes', whose masses depend strongly on the functional, and whose real carriers often hop as small polarons."}}, "run_times": {"this_property": ["r²SCAN+rVV10 single point with band energies, 5 runs (38 atoms, 36 k-points): from 10 s (bands at 26 k-points) to 46 s (bands at 320 k-points) on 16 vCPUs (AMD EPYC), summing to 2.2 min.", "r²SCAN+rVV10 single point with band energies (38 atoms, 36 k-points, bands at 1 k-point): 17 s on 4 vCPUs (AMD EPYC).", "BoltzTraP2, band interpolation and Boltzmann transport (38 atoms, 7 bands, 189 irreducible k-points): 5 s on 4 vCPUs (AMD EPYC).", "Together these used 36 vCPU-minutes."]}}